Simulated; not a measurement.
{"formula": "Cs2Ga6Ge3Te14", "space_group": "P-3m1", "property": "Bader charges", "method": {"name": "r²SCAN+rVV10, with Bader's analysis of the density", "program": "our DFT code", "known_error": "In our tests on over 100 crystals, our DFT code's and VASP's mean charges of an element differed by 0.01 e in the median, and by about 0.3 e at most, in perchlorates, where our DFT code's match a calculation with all the electrons."}, "notes": ["Sites are numbered by element in the order of the structure's list, and are given only where an element's atoms differ by 0.05 e or more.", "A Bader charge is not an oxidation state: in a salt it's usually smaller, and in an alloy it also counts how the atoms share the space.", "Our own script averages the atoms' charges, and gives any maximum of the density on a bond between two like atoms of a non-metal or metalloid to those atoms.", "The values leave out spin–orbit coupling.", "The remaining notes are on the crystal's structure and ground state.", "Without spin–orbit coupling, a narrow gap in r²SCAN+rVV10 of a compound of Sb, Te, Hg or Tl can be too wide as well as too narrow."], "structure": {"cell": {"a": 8.272, "c": 14.318}, "sites": [["Cs", "2d", "1/3", "2/3", 0.3641], ["Ga", "6i", 0.162, 0.838, 0.8055], ["Ge", "1a", 0, 0, 0], ["Ge", "2c", 0, 0, 0.4151], ["Te", "2d", "1/3", "2/3", 0.8788], ["Te", "6i", 0.1726, 0.8274, 0.1206], ["Te", "6i", 0.1756, 0.8244, 0.6241]], "relaxed_in": "r²SCAN+rVV10", "starting_structure": "a measured one from the Crystallography Open Database"}, "values": {"mean_charges_e": {"Cs": 0.81, "Ga": 0.68, "Ge": 0.39, "Te": -0.49}, "charges_of_unlike_sites_e": {"Ge1": 0.5, "Ge2": 0.33}, "mean_basin_volumes_Å3": {"Cs": 41.6, "Ga": 17.6, "Ge": 19.7, "Te": 42.9}}, "ground_state": {"method": "r²SCAN+rVV10", "program": "our DFT code", "energy_above_hull_meV_per_atom": 0, "magnetic_order": "none"}, "run_times": {"this_property": ["Our DFT code, r²SCAN+rVV10 single point with Bader charges (25 atoms, 75 k-points): 37 s on 16 vCPUs (AMD EPYC)."]}}